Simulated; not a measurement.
{"formula": "Li", "space_group": "Im-3m", "property": "a first look at the mean thermal expansion and, from orthorhombic up, each axis's", "method": {"name": "quasi-harmonic phonons in a learned potential, starting from the crystal as relaxed in r²SCAN", "program": "the learned potential PET-OMAD", "settings": {"potential": "PET-OMAD"}, "run_in": "PET-OMAD", "by_quantity": ["bulk modulus: PET-OMAD, Reuss's bound at 300 K, on a structure that the potential relaxed and DFT didn't", "Grüneisen parameter, linear thermal expansion: PET-OMAD, quasi-harmonic to first order, on a structure that the potential relaxed and DFT didn't, at 300 K", "heat capacity: PET-OMAD, quasi-harmonic to first order, at constant pressure, on a structure that the potential relaxed and DFT didn't, at 300 K"], "in_general": "The potential, not DFT, relaxes the crystal, whose phonons are calculated with it pulled and pushed. Grüneisen's relation gives the expansion, at the volume of 0 K. A potential's phonons can change erratically with strain. Which axis expands most is often wrong. The potential gives the forces and stresses. Our own scripts relax the crystal and take its compliance and force constants by finite differences, phonopy interpolates those, and the scripts sum over the modes.", "caveats": ["This first-order formula was chosen here over the full quasi-harmonic one because it matched measured expansions better, and this crystal may have been among those compared."]}, "values": {"mean_linear_thermal_expansion_at_300_K_by_a_learned_potential_in_10⁻⁶/K": 41.9, "mean_linear_thermal_expansion_from_300_to_1000_K_by_a_learned_potential_in_10⁻⁶/K": null, "mean_Grüneisen_parameter_at_300_K_by_a_learned_potential": 0.87, "thermal_pressure_coefficient_at_300_K_by_a_learned_potential_in_MPa/K": 1.59, "Reuss_bulk_modulus_at_300_K_by_a_learned_potential_in_GPa": "11.9 (and 13.3 at 0 K without vibrations)", "heat_capacity_at_constant_pressure_at_300_K_by_a_learned_potential_in_J/(K·mol_of_atoms)": 23.6, "thermal_expansion_along_a_at_300_K_by_a_learned_potential_in_10⁻⁶/K": 41.9, "thermal_expansion_along_b_at_300_K_by_a_learned_potential_in_10⁻⁶/K": 41.9, "thermal_expansion_along_c_at_300_K_by_a_learned_potential_in_10⁻⁶/K": 41.9}, "structure": {"cell": {"a": 3.477}, "sites": [["Li", "2a", 0, 0, 0]], "relaxed_in": "r²SCAN", "starting_structure": "a measured one from the Crystallography Open Database"}, "notes_on_the_results": {"notes": ["Thermal expansion, quasi-harmonic to first order, in the learned potential PET-OMAD, which learned PBEsol. The potential itself relaxed the crystal, to 20.38 Å³ per atom, and every value here is for that structure, which DFT didn't relax. The phonons are on a dense mesh, with the crystal pulled and pushed a little. It leaves out electrons, spins, defects, melting and other changes of phase, and any anharmonicity beyond the modes' shift with strain.", "At 300 K the mean linear coefficient is 41.9 × 10⁻⁶/K. The mean coefficient is 22.7 at 100 K, 37.4 at 200 K, 43.7 at 400 K and 44.6 at 500 K. By 700 K its mean length has changed by over 1.7%, beyond which this first-order theory isn't trusted. At face value, and if the crystal stays solid, it gives an average of 44.8 from 300 to 1000 K, which isn't counted as a result. The modes and the stiffness are kept as at 0 K, so a real crystal's coefficient usually rises further when hot.", "At 300 K the coefficient is the mean Grüneisen parameter, 0.87, times the heat capacity, 1.83 J/(K cm³), over three times the bulk modulus, 12.6 GPa by Reuss's bound, all at the volume that zero-point motion gives at 0 K. The first two multiply to the thermal pressure coefficient, by which the pressure rises at fixed volume: 1.59 MPa/K.", "The lowest third of the modes, at 112 cm⁻¹ on average, have a Grüneisen parameter of 0.76, and add 13.1 × 10⁻⁶/K to the mean coefficient. For the middle third (217 cm⁻¹) those are 0.80 and 13.0, and for the highest (286 cm⁻¹) 1.05 and 15.8.", "Zero-point motion changes the static crystal's volume by +2.12%, and warming to 300 K by a further +2.45%. That takes the bulk modulus from the static crystal's 13.3 GPa to 11.9. The heat capacity at 300 K is 22.8 J/(K·mol of atoms) at constant volume, and 23.6 at constant pressure."]}, "run_times": {"this_calculation": ["The learned potential PET-OMAD, relaxation (1 atom): 8 s on 4 vCPUs (AMD EPYC).", "The learned potential PET-OMAD, relaxation, and quasi-harmonic phonons in supercells (1-atom unit cell): 19 s on 4 vCPUs (AMD EPYC).", "Together these used 1.8 vCPU-minutes."]}}